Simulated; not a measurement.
{"series": "The ions of WOCl4L (L neutral), in the gas", "what_changes": "the ligand L", "about": "These values are gathered from the members' own records, and the series may have further members that aren't given here. A pair of members is compared in the methods that have both. The methods disagree on it if two put it in opposite orders, each by more than any stated margin, and it's otherwise too close to tell if one is within that margin. Signs are counted likewise. A percentage is null where the mean size is within the margin. Agreement between methods doesn't show that they're right.", "quantities": [{"quantity": "the vertical ionisation energy, in eV", "methods_and_checks": ["Single points in PySCF, in a triple-zeta basis with diffuse functions (quadruple zeta for CCSD(T)), on ωB97X-D3(BJ) structures, with a shared spin–orbit shift and, unless the value is vertical, zero-point energy. A member may never have been made. The check that follows covers only the members that are marked as within it. On 24 measured vertical ionisation energies of transition metals' compounds (d⁰ and d¹⁰ halides and oxides, metallocenes and two carbonyls), ωB97M-V is off by a mean of 0.22 eV (2.3%), which passes the limit of 5% that was set beforehand, as do its trends."], "members": [{"member": "WOCl4(C2H4) (L = C2H4, ethylene)", "ωB97M-V": 10.65, "PBE0-D3(BJ)": 10.39, "r²SCAN-D4": 10.06, "B2GP-PLYP-D3(BJ)": 10.61}, {"member": "WOCl4(PMe3) (L = PMe3, trimethylphosphine)", "ωB97M-V": 9.67, "PBE0-D3(BJ)": 9.4, "r²SCAN-D4": 9.22, "B2GP-PLYP-D3(BJ)": 9.61}, {"member": "WOCl4(AsH3) (L = AsH3, arsine)", "ωB97M-V": 10.38, "PBE0-D3(BJ)": 10.12, "r²SCAN-D4": 9.93, "B2GP-PLYP-D3(BJ)": 10.22, "CCSD(T)": 10.37}, {"member": "WOCl4(NHMe2) (L = NHMe2, dimethylamine)", "ωB97M-V": 10.79, "PBE0-D3(BJ)": 10.3, "r²SCAN-D4": 9.9, "B2GP-PLYP-D3(BJ)": 10.6}, {"member": "WOCl4(py) (L = py, pyridine)", "ωB97M-V": 10.25, "PBE0-D3(BJ)": 9.88, "r²SCAN-D4": 9.57, "B2GP-PLYP-D3(BJ)": 10.3}, {"member": "WOCl4(NCMe) (L = NCMe, acetonitrile)", "ωB97M-V": 10.48, "PBE0-D3(BJ)": 10.0, "r²SCAN-D4": 9.74, "B2GP-PLYP-D3(BJ)": 10.32}, {"member": "WOCl4(OH2) (L = OH2, aqua)", "ωB97M-V": 10.94, "PBE0-D3(BJ)": 10.48, "r²SCAN-D4": 10.21, "B2GP-PLYP-D3(BJ)": 10.78, "CCSD(T)": 10.8}, {"member": "WOCl4(OMe2) (L = OMe2, dimethyl ether)", "ωB97M-V": 10.77, "PBE0-D3(BJ)": 10.27, "r²SCAN-D4": 9.89, "B2GP-PLYP-D3(BJ)": 10.59}, {"member": "WOCl4(thf) (L = thf, tetrahydrofuran)", "note": "In ωB97M-V, WOCl4(thf)⁺ at the neutral's structure slid away from the electronic state that it started in.", "ωB97M-V": 10.61, "PBE0-D3(BJ)": 10.06, "r²SCAN-D4": 9.67, "B2GP-PLYP-D3(BJ)": 10.65}, {"member": "WOCl4(SMe2) (L = SMe2, dimethyl sulfide)", "ωB97M-V": 9.73, "PBE0-D3(BJ)": 9.51, "r²SCAN-D4": 9.34, "B2GP-PLYP-D3(BJ)": 9.61}], "agreement": {"margin": 0.05, "all methods": {"on_each_member's_sign": {"agree": 10, "disagree": 0}, "on_each_pair's_order": {"agree": 31, "disagree": 7, "too_close_to_tell": 7}}, "PBE0-D3(BJ) against ωB97M-V": {"on_each_member's_sign": {"agree": 10, "disagree": 0}, "on_each_pair's_order": {"agree": 39, "disagree": 4, "too_close_to_tell": 2}, "mean_difference": -0.386, "mean_absolute_difference_as_percent_of_the_mean_size": 3.7, "mean_absolute_difference_in_changes_between_members_as_percent_of_their_mean_size": 29.1}, "r²SCAN-D4 against ωB97M-V": {"on_each_member's_sign": {"agree": 10, "disagree": 0}, "on_each_pair's_order": {"agree": 36, "disagree": 5, "too_close_to_tell": 4}, "mean_difference": -0.674, "mean_absolute_difference_as_percent_of_the_mean_size": 6.5, "mean_absolute_difference_in_changes_between_members_as_percent_of_their_mean_size": 47.7}, "B2GP-PLYP-D3(BJ) against ωB97M-V": {"on_each_member's_sign": {"agree": 10, "disagree": 0}, "on_each_pair's_order": {"agree": 36, "disagree": 2, "too_close_to_tell": 7}, "mean_difference": -0.098, "mean_absolute_difference_as_percent_of_the_mean_size": 1.1, "mean_absolute_difference_in_changes_between_members_as_percent_of_their_mean_size": 20.7}, "CCSD(T) against ωB97M-V": {"on_each_member's_sign": {"agree": 2, "disagree": 0}, "on_each_pair's_order": {"agree": 1, "disagree": 0}, "mean_difference": -0.075, "mean_absolute_difference_as_percent_of_the_mean_size": 0.7, "mean_absolute_difference_in_changes_between_members_as_percent_of_their_mean_size": 23.2}}}, {"quantity": "the adiabatic ionisation energy, in eV", "methods_and_checks": ["Single points in PySCF, in a triple-zeta basis with diffuse functions (quadruple zeta for CCSD(T)), on ωB97X-D3(BJ) structures, with a shared spin–orbit shift and, unless the value is vertical, zero-point energy. A member may never have been made. Each ion has the lowest form that any start reached. Other isomers weren't searched for, and may lie lower. The check that follows covers only the members that are marked as within it. On 23 measured adiabatic ionisation energies of transition metals' compounds (small oxides, carbonyls, Cp compounds and three monofluorides), ωB97M-V is off by a mean of 0.22 eV (2.9%), which passes the limit of 5% that was set beforehand, as do its trends."], "members": [{"member": "WOCl4(C2H4) (L = C2H4, ethylene)", "note": "WOCl4(C2H4)⁺ has 2 stretched or broken W–C bonds (3.69, 4.94 Å) and 1 new Cl–C contact at a bonding distance (2.01 Å). So this value isn't comparable with an intact ion's.", "ωB97M-V": 9.44, "PBE0-D3(BJ)": 9.2, "r²SCAN-D4": 9.1, "B2GP-PLYP-D3(BJ)": 9.42}, {"member": "WOCl4(PMe3) (L = PMe3, trimethylphosphine)", "note": "WOCl4(PMe3)⁺ has 1 stretched or broken W–P bond (4.17 Å). Without the long bond, its pieces are WOCl4 (Hirshfeld charge +0.20) and C3H9P (Hirshfeld charge +0.80). So this value isn't comparable with an intact ion's.", "ωB97M-V": 8.44, "PBE0-D3(BJ)": 8.27, "r²SCAN-D4": 8.12, "B2GP-PLYP-D3(BJ)": 8.52}, {"member": "WOCl4(AsH3) (L = AsH3, arsine)", "note": "WOCl4(AsH3)⁺ has 1 stretched or broken W–As bond (4.14 Å). Without the long bond, its pieces are WOCl4 (Hirshfeld charge +0.41) and AsH3 (Hirshfeld charge +0.59). They share the spin, and are closest at Cl and As (2.67 Å). DFT tends to favour such a sharing of the charge falsely. So this value isn't comparable with an intact ion's.", "ωB97M-V": 9.23, "PBE0-D3(BJ)": 9.11, "r²SCAN-D4": 9.01, "B2GP-PLYP-D3(BJ)": 9.28, "CCSD(T)": 9.26}, {"member": "WOCl4(NHMe2) (L = NHMe2, dimethylamine)", "note": "WOCl4(NHMe2)⁺ has 1 stretched or broken W–N bond (4.57 Å). Without the long bond, its pieces are WOCl4 (Hirshfeld charge +0.17) and C2H7N (Hirshfeld charge +0.83). So this value isn't comparable with an intact ion's.", "ωB97M-V": 8.8, "PBE0-D3(BJ)": 8.56, "r²SCAN-D4": 8.46, "B2GP-PLYP-D3(BJ)": 8.84}, {"member": "WOCl4(py) (L = py, pyridine)", "ωB97M-V": 9.4, "PBE0-D3(BJ)": 9.22, "r²SCAN-D4": 9.18, "B2GP-PLYP-D3(BJ)": 9.32}, {"member": "WOCl4(NCMe) (L = NCMe, acetonitrile)", "ωB97M-V": 9.54, "PBE0-D3(BJ)": 9.39, "r²SCAN-D4": 9.36, "B2GP-PLYP-D3(BJ)": 9.48}, {"member": "WOCl4(OH2) (L = OH2, aqua)", "ωB97M-V": 9.96, "PBE0-D3(BJ)": 9.82, "r²SCAN-D4": 9.8, "B2GP-PLYP-D3(BJ)": 9.88, "CCSD(T)": 9.99}, {"member": "WOCl4(OMe2) (L = OMe2, dimethyl ether)", "ωB97M-V": 9.8, "PBE0-D3(BJ)": 9.66, "r²SCAN-D4": 9.63, "B2GP-PLYP-D3(BJ)": 9.71}, {"member": "WOCl4(thf) (L = thf, tetrahydrofuran)", "ωB97M-V": 9.56, "PBE0-D3(BJ)": 9.39, "r²SCAN-D4": 9.31, "B2GP-PLYP-D3(BJ)": 9.47}, {"member": "WOCl4(SMe2) (L = SMe2, dimethyl sulfide)", "note": "WOCl4(SMe2)⁺ has 1 stretched or broken W–S bond (4.20 Å). Without the long bond, its pieces are WOCl4 (Hirshfeld charge +0.27) and C2H6S (Hirshfeld charge +0.73). They share the spin, and are closest at Cl and S (2.77 Å). DFT tends to favour such a sharing of the charge falsely. So this value isn't comparable with an intact ion's.", "ωB97M-V": 8.82, "PBE0-D3(BJ)": 8.62, "r²SCAN-D4": 8.48, "B2GP-PLYP-D3(BJ)": 8.86}], "agreement": {"margin": 0.05, "all methods": {"on_each_member's_sign": {"agree": 10, "disagree": 0}, "on_each_pair's_order": {"agree": 40, "disagree": 1, "too_close_to_tell": 4}}, "PBE0-D3(BJ) against ωB97M-V": {"on_each_member's_sign": {"agree": 10, "disagree": 0}, "on_each_pair's_order": {"agree": 42, "disagree": 0, "too_close_to_tell": 3}, "mean_difference": -0.175, "mean_absolute_difference_as_percent_of_the_mean_size": 1.9, "mean_absolute_difference_in_changes_between_members_as_percent_of_their_mean_size": 8.6}, "r²SCAN-D4 against ωB97M-V": {"on_each_member's_sign": {"agree": 10, "disagree": 0}, "on_each_pair's_order": {"agree": 42, "disagree": 0, "too_close_to_tell": 3}, "mean_difference": -0.254, "mean_absolute_difference_as_percent_of_the_mean_size": 2.7, "mean_absolute_difference_in_changes_between_members_as_percent_of_their_mean_size": 15.5}, "B2GP-PLYP-D3(BJ) against ωB97M-V": {"on_each_member's_sign": {"agree": 10, "disagree": 0}, "on_each_pair's_order": {"agree": 40, "disagree": 0, "too_close_to_tell": 5}, "mean_difference": -0.021, "mean_absolute_difference_as_percent_of_the_mean_size": 0.7, "mean_absolute_difference_in_changes_between_members_as_percent_of_their_mean_size": 13.8}, "CCSD(T) against ωB97M-V": {"on_each_member's_sign": {"agree": 2, "disagree": 0}, "on_each_pair's_order": {"agree": 1, "disagree": 0}, "mean_difference": 0.03, "mean_absolute_difference_as_percent_of_the_mean_size": 0.3, "mean_absolute_difference_in_changes_between_members_as_percent_of_their_mean_size": 0.0}}}, {"quantity": "the adiabatic electron affinity, in eV", "methods_and_checks": ["Single points in PySCF, in a triple-zeta basis with diffuse functions (quadruple zeta for CCSD(T)), on ωB97X-D3(BJ) structures, with a shared spin–orbit shift and, unless the value is vertical, zero-point energy. A member may never have been made. Each ion has the lowest form that any start reached. Other isomers weren't searched for, and may lie lower. The check that follows covers only the members that are marked as within it. On 36 measured adiabatic electron affinities of transition metals' compounds (mostly oxides and carbonyls, with only two halides), ωB97M-V is off by a mean of 0.20 eV (9.8%), which passes the limit of 12% that was set beforehand, as do its trends."], "members": [{"member": "WOCl4(C2H4) (L = C2H4, ethylene)", "ωB97M-V": 3.75, "PBE0-D3(BJ)": 3.45, "r²SCAN-D4": 3.27, "B2GP-PLYP-D3(BJ)": 3.39}, {"member": "WOCl4(PMe3) (L = PMe3, trimethylphosphine)", "ωB97M-V": 3.46, "PBE0-D3(BJ)": 3.17, "r²SCAN-D4": 3.03, "B2GP-PLYP-D3(BJ)": 3.09}, {"member": "WOCl4(AsH3) (L = AsH3, arsine)", "ωB97M-V": 3.7, "PBE0-D3(BJ)": 3.39, "r²SCAN-D4": 3.21, "B2GP-PLYP-D3(BJ)": 3.32, "CCSD(T)": 3.53}, {"member": "WOCl4(NHMe2) (L = NHMe2, dimethylamine)", "ωB97M-V": 3.52, "PBE0-D3(BJ)": 3.22, "r²SCAN-D4": 3.04, "B2GP-PLYP-D3(BJ)": 3.15}, {"member": "WOCl4(py) (L = py, pyridine)", "note": "ωB97M-V lies 0.30 eV outside the other functionals' range for this value, so the main value is unsure. In smaller compounds of transition metals where it did so, CCSD(T) usually lay towards the others.", "ωB97M-V": 3.42, "PBE0-D3(BJ)": 3.12, "r²SCAN-D4": 2.94, "B2GP-PLYP-D3(BJ)": 3.05}, {"member": "WOCl4(NCMe) (L = NCMe, acetonitrile)", "note": "WOCl4(NCMe)⁻ has 1 stretched or broken W–N bond (6.28 Å). Without the long bond, its pieces are WOCl4 (Hirshfeld charge -0.89) and C2H3N (Hirshfeld charge -0.11). So this value isn't comparable with an intact ion's.", "ωB97M-V": 3.59, "PBE0-D3(BJ)": 3.34, "r²SCAN-D4": 3.12, "B2GP-PLYP-D3(BJ)": 3.18}, {"member": "WOCl4(OH2) (L = OH2, aqua)", "ωB97M-V": 3.66, "PBE0-D3(BJ)": 3.38, "r²SCAN-D4": 3.19, "B2GP-PLYP-D3(BJ)": 3.31, "CCSD(T)": 3.52}, {"member": "WOCl4(OMe2) (L = OMe2, dimethyl ether)", "ωB97M-V": 3.52, "PBE0-D3(BJ)": 3.23, "r²SCAN-D4": 3.04, "B2GP-PLYP-D3(BJ)": 3.15}, {"member": "WOCl4(thf) (L = thf, tetrahydrofuran)", "ωB97M-V": 3.44, "PBE0-D3(BJ)": 3.14, "r²SCAN-D4": 2.95, "B2GP-PLYP-D3(BJ)": 3.07}, {"member": "WOCl4(SMe2) (L = SMe2, dimethyl sulfide)", "note": "ωB97M-V lies 0.31 eV outside the other functionals' range for this value, so the main value is unsure. In smaller compounds of transition metals where it did so, CCSD(T) usually lay towards the others.", "ωB97M-V": 3.57, "PBE0-D3(BJ)": 3.25, "r²SCAN-D4": 3.07, "B2GP-PLYP-D3(BJ)": 3.19}], "agreement": {"margin": 0.05, "all methods": {"on_each_member's_sign": {"agree": 10, "disagree": 0}, "on_each_pair's_order": {"agree": 29, "disagree": 0, "too_close_to_tell": 16}}, "PBE0-D3(BJ) against ωB97M-V": {"on_each_member's_sign": {"agree": 10, "disagree": 0}, "on_each_pair's_order": {"agree": 33, "disagree": 0, "too_close_to_tell": 12}, "mean_difference": -0.294, "mean_absolute_difference_as_percent_of_the_mean_size": 8.3, "mean_absolute_difference_in_changes_between_members_as_percent_of_their_mean_size": 15.2}, "r²SCAN-D4 against ωB97M-V": {"on_each_member's_sign": {"agree": 10, "disagree": 0}, "on_each_pair's_order": {"agree": 33, "disagree": 0, "too_close_to_tell": 12}, "mean_difference": -0.477, "mean_absolute_difference_as_percent_of_the_mean_size": 13.4, "mean_absolute_difference_in_changes_between_members_as_percent_of_their_mean_size": 14.4}, "B2GP-PLYP-D3(BJ) against ωB97M-V": {"on_each_member's_sign": {"agree": 10, "disagree": 0}, "on_each_pair's_order": {"agree": 34, "disagree": 0, "too_close_to_tell": 11}, "mean_difference": -0.373, "mean_absolute_difference_as_percent_of_the_mean_size": 10.5, "mean_absolute_difference_in_changes_between_members_as_percent_of_their_mean_size": 12.1}, "CCSD(T) against ωB97M-V": {"on_each_member's_sign": {"agree": 2, "disagree": 0}, "on_each_pair's_order": {"agree": 0, "disagree": 0, "too_close_to_tell": 1}, "mean_difference": -0.155, "mean_absolute_difference_as_percent_of_the_mean_size": 4.2, "mean_absolute_difference_in_changes_between_members_as_percent_of_their_mean_size": null}}}, {"quantity": "the peak of the total cross section for ionisation by electrons, in Å²", "methods_and_checks": ["The binary-encounter-Bethe (BEB) model, on PySCF's Hartree–Fock orbitals with its threshold moved to DFT's ionisation energy, or on G₀W₀'s levels from ωB97X-D3(BJ). Both have core potentials beyond Ne. On 1 measured peak cross section of a transition metal's compound, BEB on Hartree–Fock's levels is off by 0.30 Å² (2.0%), but that is too few to judge."], "members": [{"member": "WOCl4(C2H4) (L = C2H4, ethylene)", "BEB on Hartree–Fock's levels": 21.2, "BEB on G₀W₀'s levels": 24.9}, {"member": "WOCl4(PMe3) (L = PMe3, trimethylphosphine)", "BEB on Hartree–Fock's levels": 28.3, "BEB on G₀W₀'s levels": 33.5}, {"member": "WOCl4(AsH3) (L = AsH3, arsine)", "BEB on Hartree–Fock's levels": 21.1, "BEB on G₀W₀'s levels": 24.8}, {"member": "WOCl4(NHMe2) (L = NHMe2, dimethylamine)", "BEB on Hartree–Fock's levels": 24.0, "BEB on G₀W₀'s levels": 28.3}, {"member": "WOCl4(py) (L = py, pyridine)", "BEB on Hartree–Fock's levels": 27.7, "BEB on G₀W₀'s levels": 32.9}, {"member": "WOCl4(NCMe) (L = NCMe, acetonitrile)", "BEB on Hartree–Fock's levels": 22.7, "BEB on G₀W₀'s levels": 26.7}, {"member": "WOCl4(OH2) (L = OH2, aqua)", "BEB on Hartree–Fock's levels": 18.6, "BEB on G₀W₀'s levels": 22.0}, {"member": "WOCl4(OMe2) (L = OMe2, dimethyl ether)", "BEB on Hartree–Fock's levels": 23.3, "BEB on G₀W₀'s levels": 27.5}, {"member": "WOCl4(thf) (L = thf, tetrahydrofuran)", "BEB on Hartree–Fock's levels": 27.2, "BEB on G₀W₀'s levels": 32.2}, {"member": "WOCl4(SMe2) (L = SMe2, dimethyl sulfide)", "BEB on Hartree–Fock's levels": 25.4, "BEB on G₀W₀'s levels": 29.9}], "agreement": {"BEB on G₀W₀'s levels against BEB on Hartree–Fock's levels": {"on_each_member's_sign": {"agree": 10, "disagree": 0}, "on_each_pair's_order": {"agree": 45, "disagree": 0}, "mean_difference": 4.32, "mean_absolute_difference_as_percent_of_the_mean_size": 18.0, "mean_absolute_difference_in_changes_between_members_as_percent_of_their_mean_size": 20.2}}}, {"quantity": "the mean static electronic polarisability, in Å³", "methods_and_checks": ["ωB97M-V without its VV10 term, in PySCF, with all electrons in x2c-TZVPPall and diffuse functions. The polarisability is the electronic part alone, from the dipole in small static fields. The check that follows covers only the members that are marked as within it. On 16 measured polarisabilities (of hydrides, halides, three metallocenes and OsO4), ωB97M-V is off by a mean of 0.31 Å³ (3.6%), which passes the limit of 6% that was set beforehand, as do its trends."], "members": [{"member": "WOCl4(C2H4) (L = C2H4, ethylene)", "ωB97M-V": 19.3}, {"member": "WOCl4(PMe3) (L = PMe3, trimethylphosphine)", "ωB97M-V": 25.3}, {"member": "WOCl4(AsH3) (L = AsH3, arsine)", "ωB97M-V": 20.6}, {"member": "WOCl4(NHMe2) (L = NHMe2, dimethylamine)", "ωB97M-V": 20.8}, {"member": "WOCl4(py) (L = py, pyridine)", "ωB97M-V": 25.0}, {"member": "WOCl4(NCMe) (L = NCMe, acetonitrile)", "ωB97M-V": 20.5}, {"member": "WOCl4(OH2) (L = OH2, aqua)", "ωB97M-V": 17.0}, {"member": "WOCl4(OMe2) (L = OMe2, dimethyl ether)", "ωB97M-V": 20.2}, {"member": "WOCl4(thf) (L = thf, tetrahydrofuran)", "ωB97M-V": 23.0}, {"member": "WOCl4(SMe2) (L = SMe2, dimethyl sulfide)", "ωB97M-V": 22.5}]}]}